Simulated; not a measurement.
{"formula": "CeAuSn", "space_group": "P6_3mc", "property": "effective masses", "method": {"name": "r²SCAN without spin–orbit coupling or phonons, as the bare bands' conductivity masses, averaged over each edge's carriers at 300 K", "program": "The DFT code and BoltzTraP2 26.3.1", "known_error": "We have no test on magnets or on f bands, whose masses depend strongly on the functional."}, "notes": ["A carrier's mass is the harmonic mean over directions.", "The distance to the next band is the least at one k-point, among the states within 0.1 eV of the edge.", "The masses are averaged over magnetic domains.", "Spin–orbit coupling on its heavy atoms can change the masses markedly.", "The moments are held in their order, which a real crystal may have lost at 300 K. Another order, even of nearly the same energy, can halve or double a heavy mass.", "The remaining notes are on the crystal's structure and ground state.", "r²SCAN leaves the 4f electron of trivalent Ce at the Fermi level, which can make an insulator a metal. A partly filled 4f shell has several states in r²SCAN, and a calculation can end in one that is up to 0.1 eV per atom above the lowest.", "The ground state's two gaps alone don't show whether spin–orbit coupling has inverted the bands.", "In our tests on intermetallic compounds and pnictides of trivalent Ce, HSE06 closed so narrow a gap in about half, and widened it in most others. So the gap in r²SCAN can be too wide as well as too narrow, and the crystal may be a metal.", "r²SCAN can choose the wrong magnetic order, or give one to a crystal that really has none."], "caution": "Some of these results are doubtful; see the notes after them.", "structure": {"cell": {"a": 4.76, "c": 7.773}, "sites": [["Ce", "2a", 0, 0, 0], ["Au", "2b", "1/3", "2/3", 0.1907], ["Sn", "2b", "1/3", "2/3", 0.7768]], "relaxed_in": "r²SCAN", "starting_structure": "a measured one from the Crystallography Open Database"}, "values": {"electron_mass_mₑ": 0.88, "electron_masses_by_direction_mₑ": {"in the ab plane": 0.73, "along c": 1.5}, "electron_density_of_states_mass_mₑ": 1.2, "effective_density_of_conduction_states_at_300_K_per_cm3": 3.3e+19, "distance_to_the_next_conduction_band_of_its_spin_eV": 0.1, "hole_mass_mₑ": 0.26, "hole_masses_by_direction_mₑ": {"in the ab plane": 0.19, "along c": 0.92}, "hole_density_of_states_mass_mₑ": 0.47, "effective_density_of_valence_states_at_300_K_per_cm3": 8.2e+18, "distance_to_the_next_valence_band_of_its_spin_eV": 0.0}, "ground_state": {"method": "r²SCAN", "program": "dft", "energy_above_hull_meV_per_atom": 0, "magnetic_order": "antiferromagnetic", "kind_of_order_is_decided_in_this_method": false}, "notes_on_the_results": {"notes": ["Two bands of one spin meet at the valence top.", "HSE06 leaves no gap, so the real crystal may be a semimetal without these band edges.", "The conduction band may be cerium's 4f, which r²SCAN misplaces.", "The magnetic cell is twice as large as the crystal's primitive cell. That folds the bands, so the next band can be the same one, brought from another wavevector.", "The remaining notes are on the crystal's structure and ground state.", "The magnetic order is undecided, since the states that were compared may fill their orbitals differently."]}, "run_times": {"this_property": ["r²SCAN single point with band energies, 6 runs (12 atoms, 128 k-points, spin-polarised): from 98 s (bands at 40 k-points) to 3.5 min (bands at 320 k-points) on 16 vCPUs (AMD EPYC), summing to 17 min.", "BoltzTraP2, band interpolation and Boltzmann transport (12 atoms, 22 bands, 703 irreducible k-points): 29 s on 4 vCPUs (AMD EPYC).", "Together these used 4.5 vCPU-hours."]}}